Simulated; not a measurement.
{"formula": "C10H9N3", "space_group": "P-1", "property": "Bader charges", "method": {"name": "r²SCAN+rVV10, with Bader's analysis of the density", "program": "our DFT code", "known_error": "In our tests on over 100 crystals, our DFT code's and VASP's mean charges of an element differed by 0.01 e in the median, and by about 0.3 e at most, in perchlorates, where our DFT code's match a calculation with all the electrons."}, "notes": ["Sites are numbered by element in the order of the structure's list, and are given only where an element's atoms differ by 0.05 e or more.", "A Bader charge is not an oxidation state: in a salt it's usually smaller, and in an alloy it also counts how the atoms share the space.", "Our own script averages the atoms' charges, and gives any maximum of the density on a bond between two like atoms of a non-metal or metalloid to those atoms.", "The remaining notes are on the crystal's structure and ground state.", "In a crystal of molecules, the gap in r²SCAN+rVV10 was typically 35 to 45% narrower than by G₀W₀ in our tests."], "structure": {"cell": {"a": 7.888, "b": 7.828, "c": 8.062, "alpha": 82.54, "beta": 62.74, "gamma": 73.92}, "sites": [["C", "2i", 0.063, 0.1936, 0.3406], ["C", "2i", 0.0649, 0.9294, 0.2079], ["C", "2i", 0.0846, 0.637, 0.106], ["C", "2i", 0.1422, 0.7425, 0.5974], ["C", "2i", 0.1437, 1.0045, 0.7271], ["C", "2i", 0.1617, 0.036, 0.2467], ["C", "2i", 0.2423, 0.5803, 0.4992], ["C", "2i", 0.243, 0.8428, 0.6318], ["C", "2i", 0.2638, 0.0879, 0.7597], ["C", "2i", 0.3853, 0.735, 0.0208], ["H", "2i", 0.0441, 0.3711, 0.7631], ["H", "2i", 0.0427, 0.6586, -0.0085], ["H", "2i", 0.143, 0.2684, 0.3702], ["H", "2i", 0.1937, 0.5104, 0.0843], ["H", "2i", 0.3172, 0.9873, 0.2083], ["H", "2i", 0.4002, 0.7953, 0.586], ["H", "2i", 0.4355, 0.8549, 0.9611], ["H", "2i", 0.4485, 0.6754, 0.1167], ["H", "2i", 0.4375, 0.6436, 0.9071], ["N", "2i", 0.171, 0.7755, 0.1141], ["N", "2i", 0.3181, 0.4461, 0.4198], ["N", "2i", 0.3725, 0.1445, 0.7829]], "relaxed_in": "r²SCAN+rVV10", "starting_structure": "a measured one from the Crystallography Open Database"}, "values": {"mean_charges_e": {"C": 0.32, "H": 0.08, "N": -1.29}, "charges_of_unlike_sites_e": {"C1": -0.02, "C2": 0.55, "C3": 0.33, "C4": 0.1, "C5": 0.09, "C6": -0.01, "C7": 0.91, "C8": 0.02, "C9": 0.92, "C10": 0.32, "H1": 0.06, "H2": 0.04, "H3": 0.11, "H4": 0.05, "H5": 0.1, "H6": 0.13, "H7": 0.06, "H8": 0.06, "H9": 0.06}, "mean_basin_volumes_Å3": {"C": 9.8, "H": 6.1, "N": 18.6}}, "ground_state": {"method": "r²SCAN+rVV10", "program": "our DFT code", "energy_above_hull_meV_per_atom": 256, "magnetic_order": "none"}, "notes_on_the_results": {"notes": ["The remaining notes are on the crystal's structure and ground state.", "Its volume ends 7% smaller than in the measured structure from which it began. The calculation leaves out thermal and zero-point expansion."]}, "run_times": {"this_property": ["Our DFT code, r²SCAN+rVV10 single point with Bader charges (44 atoms, 120 k-points): 37 s on 16 vCPUs (AMD EPYC)."]}}